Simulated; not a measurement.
{"material": "amorphous In₈Se₇₂Te₂₀", "nominal_atomic_percent": {"In": 8.0, "Se": 72.0, "Te": 20.0}, "how_its_cells_were_made": "A learned potential (a NEP) cooled 6 melts of about 100 atoms (starting temperature 1200 K) at 0.7 K/ps, under 0.3 GPa, and another, PET-MAD, annealed them. VASP, in r²SCAN+rVV10 without spin, then relaxed each glass's atoms and volume at 0 K. The melts were cooled under a load, which was chosen to bring six trial glasses near their measured densities. So fast a quench leaves more disorder than a real glass has, and the composition may really crystallise or unmix.", "cell": "Number 2 of 6. One cell's values scatter about the glass's.", "atoms_in_the_cell": {"In": 8, "Se": 72, "Te": 20}, "structure": {"method": "A learned potential's quench, last relaxed in r²SCAN+rVV10 by our DFT code.", "cubic_cell_side_angstrom": 14.676, "positions_angstrom": {"In": [[0.77, 0.11, 6.45], [5.78, 5.03, 11.91], [5.95, 5.22, 4.56], [4.4, 5.47, 8.19], [5.7, 8.35, 10.04], [13.88, 4.6, 4.17], [1.89, 9.39, 8.1], [11.48, 1.81, 5.72]], "Se": [[1.66, 13.9, 0.46], [8.11, 5.63, 13.15], [5.58, 3.46, 6.49], [3.26, 7.63, 9.51], [1.94, 5.01, 6.98], [11.19, 4.12, 4.0], [10.6, 0.76, 13.62], [9.33, 7.81, 10.2], [10.48, 9.6, 11.28], [4.65, 7.15, 5.97], [3.04, 10.95, 13.48], [6.62, 10.83, 14.13], [12.6, 6.02, 10.01], [11.41, 0.14, 3.6], [11.76, 13.88, 7.13], [5.61, 14.37, 7.37], [8.03, 3.62, 1.25], [1.3, 11.81, 4.03], [8.73, 1.36, 5.88], [5.68, 9.68, 1.32], [6.31, 2.99, 2.73], [2.67, 3.54, 5.22], [13.93, 2.68, 1.91], [12.8, 9.31, 8.29], [13.71, 6.49, 12.05], [5.97, 13.45, 11.27], [0.67, 13.24, 10.34], [5.28, 7.79, 12.62], [14.09, 0.96, 12.64], [14.33, 11.63, 11.72], [14.6, 9.37, 9.85], [4.62, 0.05, 2.21], [13.54, 5.93, 6.55], [13.72, 10.75, 0.52], [11.21, 5.86, 6.76], [6.74, 5.92, 9.46], [2.35, 9.72, 4.4], [11.44, 13.56, 12.49], [7.07, 10.36, 9.21], [10.51, 9.27, 2.61], [14.13, 2.3, 5.84], [10.4, 8.16, 6.65], [2.97, 11.72, 7.74], [3.82, 3.78, 10.21], [11.47, 7.32, 1.63], [4.42, 11.41, 2.21], [10.98, 3.03, 8.09], [2.98, 14.16, 5.22], [3.32, 0.77, 12.2], [10.42, 5.91, 10.98], [1.78, 4.71, 3.39], [0.38, 6.15, 0.71], [13.74, 12.84, 6.39], [0.94, 8.52, 5.83], [1.79, 1.21, 8.64], [7.5, 7.9, 13.45], [2.9, 1.04, 3.44], [8.37, 6.21, 4.33], [2.88, 12.52, 9.96], [7.05, 2.54, 11.96], [2.31, 11.18, 1.04], [5.78, 11.43, 5.2], [8.87, 11.15, 0.07], [5.44, 6.34, 2.13], [8.5, 0.08, 14.43], [11.26, 4.35, 14.33], [7.21, 9.65, 4.84], [1.6, 4.41, 10.64], [4.33, 4.09, 14.06], [8.86, 13.09, 1.38], [11.86, 14.12, 9.52], [7.21, 13.16, 6.06]], "Te": [[13.77, 14.53, 2.59], [1.58, 8.98, 12.84], [5.33, 1.85, 13.61], [7.97, 3.24, 7.49], [11.65, 9.44, 4.89], [0.36, 3.3, 8.5], [12.38, 1.99, 9.89], [7.92, 11.8, 11.15], [6.87, 8.06, 6.82], [11.1, 10.93, 9.2], [11.39, 2.71, 1.79], [7.92, 6.21, 1.85], [1.54, 1.56, 13.9], [13.49, 4.16, 13.07], [2.58, 7.18, 0.01], [6.62, 0.54, 9.5], [13.8, 7.32, 2.72], [6.68, 0.67, 3.85], [13.83, 13.22, 13.92], [13.52, 11.57, 2.89]]}}, "density": {"method": "The volume that VASP's r²SCAN+rVV10 gave after the learned potential's quench.", "known_error": "It was about 4% under the measured density in 32 chalcogenide glasses and films.", "g_per_cm3": 4.81}, "thermal_conductivity": {"method": "Calculated by the harmonic theory of Allen and Feldman, in r²SCAN+rVV10 without spin, by our plane-wave PAW DFT code. That relaxed the cell's atoms again at its volume, to 0.003 eV/Å, and found its force constants by perturbation theory, at 300 eV and Γ. They were interpolated to 4×4×4 wavevectors, with the long-ranged forces of the Born charges. A mode's diffusivity sums its couplings to the others by the heat flux, and we gave that sum's delta function a Gaussian's standard deviation of 0.33 meV, which is four spacings of the lower half of the modes. The modes have Bose–Einstein statistics, and the structure is frozen at every temperature. Anharmonicity, the long free paths of sound waves, any electrons' heat and a film's interfaces are left out.", "known_error": "It usually reads low, and it failed its check on changes. For about 35 chalcogenide glasses and films at room temperature, it gave a median of about 0.75 of the measured value, and 0.6 to 1.15 for eight in ten. Most bulk selenides read about 0.7, as did Ge₂Sb₂Te₅, the best-measured film, while one laboratory's films and two Te-rich glasses mostly read high. It followed the changes among bulk Ge–Ga–Se glasses, but among like tellurides it did worse than assuming none. Other temperatures are unchecked, and many such glasses soften or crystallise below 600 K.", "at_300_k_w_per_m_k": 0.137, "along_x_y_and_z_at_300_k_w_per_m_k": [0.126, 0.141, 0.145], "by_temperature_w_per_m_k": {"100 K": 0.128, "150 K": 0.133, "200 K": 0.136, "250 K": 0.137, "300 K": 0.137, "400 K": 0.138, "500 K": 0.138, "600 K": 0.139}}, "dielectric_response": {"method": "Perturbation theory in r²SCAN+rVV10 by our DFT code, on one shifted k-point, with the ions' part from the harmonic modes at Γ. One soft mode can dominate that part in a cell.", "known_error": "These weren't checked against measurements, and defect levels in a quenched cell's gap can inflate them. In 99 chalcogenide cells the electronic constant was a median 6% above that of a method in VASP, and the static one 9%. In this cell, the program warned that the k-points may be too few for this response.", "electronic_dielectric_constant": 10.2, "static_dielectric_constant": 17.6, "mean_born_charges_e": {"In": 3.23, "Se": -0.75, "Te": 1.41}}, "run_times": ["r²SCAN+rVV10 relaxation, perturbation theory with a field and Allen–Feldman sums in our DFT code (100 atoms): 1,173 s on 16 vCPUs (AMD EPYC)."]}